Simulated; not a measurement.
{"formula": "Li3Tb2YS6", "space_group": "C2/m", "property": "effective masses", "method": {"name": "r²SCAN without spin–orbit coupling or phonons, as the bare bands' conductivity masses, averaged over each edge's carriers at 300 K", "program": "Our DFT code and BoltzTraP2 26.3.1", "known_error": "We have no test with 4f electrons in the core, and in our tests against HSE06 with spin–orbit coupling, r²SCAN's mean masses were 8% off for the electrons of 12 semiconductors and 13% off for the holes of nine, which were mostly too light."}, "notes": ["A carrier's mass is the harmonic mean over directions.", "The distance to the next band is the least at one k-point, among the states within 0.1 eV of the edge.", "Real 4f levels, which are left out, can lie within the gap, and then take the place of a band edge.", "Coordinates of k are in the reciprocal axes of the conventional cell.", "The remaining notes are on the crystal's structure and ground state.", "Tb is calculated as trivalent, with its 4f electrons held in the core, so their moment and levels are left out. Its PAW file is pslibrary's, regenerated with an added f projector that was set by agreement with VASP.", "The gap in r²SCAN is usually too narrow, but the 4f levels that are left out, above all Pr's and Tb's, can really lie inside a wide gap, and make the real one narrower still."], "structure": {"cell": {"a": 6.789, "b": 11.759, "c": 6.578, "beta": 110.12}, "sites": [["Li", "2a", 0, 0, 0], ["Li", "4g", 0, 0.3339, 0], ["Tb", "4h", 0, 0.1667, 0.5], ["Y", "2d", 0, 0.5, 0.5], ["S", "4i", 0.251, 0, 0.7501], ["S", "8j", 0.2504, 0.1662, 0.2497]], "relaxed_in": "r²SCAN", "starting_structure": "a calculated one from the Alexandria database"}, "values": {"electron_mass_mₑ": 0.48, "electron_masses_by_direction_mₑ": {"along a": 0.45, "along b": 0.45, "normal to the ab plane": 0.55}, "electron_density_of_states_mass_mₑ": 1.2, "effective_density_of_conduction_states_at_300_K_per_cm3": 3.3e+19, "conduction_bottom_at": "zone-boundary point k = (0.5, 0.5, −0.5)", "distance_to_the_next_conduction_band_eV": 0.62, "hole_mass_mₑ": 0.96, "hole_masses_by_direction_mₑ": {"normal to the ab plane": 0.45, "along a": 2.2, "along b": 2.3}, "hole_density_of_states_mass_mₑ": 2.7, "effective_density_of_valence_states_at_300_K_per_cm3": 1.1e+20, "valence_top_at": "near k = (0, 0.25, 0)", "distance_to_the_next_valence_band_eV": 0.08}, "ground_state": {"method": "r²SCAN", "program": "our DFT code", "energy_above_hull_meV_per_atom": 0, "magnetic_order_without_4f_moments": "none"}, "run_times": {"this_property": ["Our DFT code, r²SCAN single point with band energies, 5 runs (12 atoms, 36 k-points): from 12 s (bands at 76 k-points) to 16 s (bands at 320 k-points) on 16 vCPUs (Intel Xeon), summing to 66 s.", "Our DFT code, r²SCAN single point with band energies (12 atoms, 36 k-points, bands at 1 k-point): 6 s on 4 vCPUs (Intel Xeon).", "BoltzTraP2, band interpolation and Boltzmann transport (12 atoms, 6 bands, 588 irreducible k-points): 8 s on 4 vCPUs (AMD EPYC).", "Together these used 19 vCPU-minutes."]}}